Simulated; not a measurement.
{"formula": "Sc5NbCo6", "space_group": "Immm", "property": "magnetic moments under pressure", "method": {"name": "r²SCAN, from cells of slightly less and more volume with the shape and atoms relaxed, at 0 K", "program": "dft", "known_error": "In our tests of r²SCAN on three strongly magnetic metals, the net moment's fall with pressure was within 12% of the measured one in two of them, but three times too small in YFe₂, and in 29 crystals whose d ln m/d ln V was 1 or more, another meta-GGA found no magnetic order in half, and typically differed by a factor of two in the rest."}, "notes": ["The remaining notes are on the crystal's structure and ground state.", "r²SCAN can give a metal moments that are too large, or that the real one lacks, and can choose the wrong order."], "structure": {"cell": {"a": 4.421, "b": 6.257, "c": 13.279}, "sites": [["Sc", "2a", 0, 0, 0], ["Sc", "4i", 0, 0, 0.3307], ["Sc", "4j", 0.5, 0, 0.1658], ["Nb", "2d", 0.5, 0, 0.5], ["Co", "4h", 0, 0.2329, 0.5], ["Co", "8l", 0, 0.2586, 0.1607]], "relaxed_in": "r²SCAN", "starting_structure": "a calculated one from the Alexandria database"}, "values": {"log_moment_slope_with_log_volume": 1.77, "hydrostatic_bulk_modulus_GPa": 117}, "ground_state": {"method": "r²SCAN", "program": "dft", "energy_above_hull_meV_per_atom": 0, "magnetic_order": "ferromagnetic"}, "notes_on_the_results": {"notes": ["With 2% less and more volume (steps of 0.02 in ln V), and the shape and atoms relaxed, in the same magnetic order, the pressure changes by +2.44 and −2.24 GPa, which is a bulk modulus of 117 GPa. Each 1% of volume changes a by 0.33%, b by 0.34% and c by 0.33%.", "The integral of the spin density's size, which is 1.00 μB per atom, changes by −3.53% when squeezed and by +3.55% when stretched, so d ln m/d ln V is 1.77. The net moment changes by +0.008 and −0.010 μB per formula unit."]}, "run_times": {"this_property": ["r²SCAN relaxation in a fixed cell, 6 runs (12 atoms, 480 k-points, spin-polarised): from 13 s (1 step) to 97 s (3 steps) on 16 vCPUs, summing to 4.4 min."]}}